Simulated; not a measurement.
{"formula": "MgAgIn14", "space_group": "P4/mmm", "property": "orbital make-up of the electronic states", "method": {"name": "r²SCAN, with Löwdin's projections of the states", "program": "our DFT code", "known_error": "In our tests on 61 crystals, our DFT code and VASP agreed within 0.05 eV on a centre and 1 point on a share nine times in ten, but another choice of orbitals often changes a share by 10 to 60% of itself, and typically moves a centre by 0.1 eV, or by 0.3 for an early metal's d and 0.7 for a metal's p."}, "notes": ["Our DFT code projects the states on free atoms' orbitals, made orthogonal by Löwdin's method, and our own script averages over energy, so counts and shares are approximate.", "A shell's centre is the mean energy of the middle 80% of its filled states, over all its element's atoms, and its marks are the means around their 10% and 90% points. Its count includes its share of the bonds, so a formally empty shell has one too.", "Energies are from the Fermi level, and states are counted down to −12 eV, or −17 for In 5s and In 5p. A shell may have gaps between its marks, so its centre is a mean and needn't be a level. Weight in a distant band can pull a mark far out, and the centre too.", "Densities of states are of both spins, and are converged to about 5%, except beside narrow peaks and in dips. Those at the Fermi level are averaged over about 0.1 eV, so beside a steep edge they take in its tail.", "The rest of the states lies in shells that aren't named, such as most elements' outer s, or in no orbital, as between the atoms. Most metals' empty p shells aren't projected on, so their neighbours' counts and shares take in part of that weight.", "These states are calculated without spin–orbit coupling, which would split In 5p."], "values": {"filled_shells": {"Ag 4d": {"electrons_per_atom": 9.8, "centre_eV": -4.9, "lower_mark_eV": -5.5, "upper_mark_eV": -3.9}, "In 5s": {"electrons_per_atom": 1.3, "centre_eV": -4.63, "lower_mark_eV": -8.5, "upper_mark_eV": -1.0}, "In 5p": {"electrons_per_atom": 1.8, "centre_eV": -3.59, "lower_mark_eV": -7.8, "upper_mark_eV": -0.6}}, "states_at_the_fermi_level_per_eV_per_atom": 0.35, "mean_states_per_eV_per_atom_in_ranges_from_the_fermi_level": {"−1.5 to 0 eV": 0.41, "−0.3 to 0 eV": 0.38, "0 to 0.3 eV": 0.34, "0 to 1.5 eV": 0.43}, "shares_at_the_fermi_level_percent": {"In 5p": 62, "In 5s": 30, "Ag 4d": 1, "the rest": 7}, "states_at_the_fermi_level_per_eV_per_atom_of_its_element": {"Ag 4d": 0.043, "In 5s": 0.12, "In 5p": 0.25}}, "structure": {"cell": {"a": 6.581, "c": 9.258}, "sites": [["Mg", "1a", 0, 0, 0], ["Ag", "1c", 0.5, 0.5, 0], ["In", "1b", 0, 0, 0.5], ["In", "1d", 0.5, 0.5, 0.5], ["In", "2e", 0, 0.5, 0.5], ["In", "2f", 0, 0.5, 0], ["In", "8r", 0.2528, 0.2528, 0.2393]], "relaxed_in": "r²SCAN", "starting_structure": "a calculated one from the Alexandria database"}, "ground_state": {"method": "r²SCAN", "program": "our DFT code", "energy_above_hull_meV_per_atom": 40, "magnetic_order": "none"}, "notes_on_the_results": {"notes": ["Within 1.5 eV of the Fermi level the density of states, per eV and atom and averaged over about 0.1 eV, is highest (0.49) at +1.40 eV."]}, "run_times": {"this_property": ["Our DFT code, r²SCAN single point with density of states (16 atoms, 144 k-points, 700-point k-mesh for the density of states): 29 s on 16 vCPUs (AMD EPYC)."]}}